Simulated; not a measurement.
{"material": "amorphous SiO₂/largely crystalline HfO₂ with an oxide layer of 50% Mo and 50% Yb", "family": "dipole layers between amorphous silica and largely crystalline hafnia", "design": {"dopant": "Yb", "codopant": "Mo", "share": 50}, "added_cations_1e14_per_cm2": {"Mo": 3.63, "Yb": 3.63}, "method": "Learned potentials made this structure. NEP89 quenched the two films, and PET-MAD relaxed them, and then, with every mass set to 25 u, melted the middle of the stack at 5000 K, held it at 3200 K for 4.5 ps, cooled it to 1400 K in 9 ps and then to 100 K, and relaxed it. r²SCAN in VASP at 420 eV (PAW, Γ point, dipole correction) then relaxed it for up to 12 steps, towards 0.12 eV/Å. Atoms tagged 0 stayed where the potentials put them, and those tagged 2 moved as one body. A threshold shift is the vacuum step of a blank, which is the same stack with a layer of HfO₂, less this stack's. The learned potential is poor for open 4f shells, so it melted Lu in place of Yb, and only the DFT relaxation tells the two apart. There Yb is trivalent, with its 4f electrons held in the core, so their levels are left out of the gap. Our DFT code has no PAW file of Eu, Gd or Yb with 4f in the core, so VASP calculated these cells. The undoped ones are our DFT code's.", "check_against_measurements": "This method missed its check: for six elements, differences between mean shifts were 0.32 V off, where 0.25 was allowed and predicting no change gives 0.44. That supports a large change's direction, and not its size. The other quantities are unchecked. No measured shift was compared for Mo. No measured shift was compared for Yb.", "limits": "There is no silicon channel, gate metal or fixed charge, and the layer was put at the interface by hand. The potentials have no explicit long-range electrostatics. PET-MAD's energies favour large dipoles more than r²SCAN's do, so it probably exaggerates differences between layers. The slab's free faces can set its gap. The melt's height is fixed by an assumed volume for each oxide, which the added thickness mostly repeats.", "note": "This is one small glass. Its step scatters from glass to glass by 0.6 to 1.2 V, depending on the layer, so only the mean of many is a prediction. A state's shares are of its weight inside VASP's PAW spheres, and another division would give other shares.", "zero_of_the_shifts": "The blank only adds HfO₂ to HfO₂, which should shift nothing, yet its vacuum step lies 0.26 ± 0.05 V from that of the stack with no layer, for an unknown cause. So the zero of these shifts is unsure by about that much, and those from the blank were mostly more negative than the measured ones. This layer's mean shift is negative from the blank and positive from the stack with no layer, so the calculation doesn't show which way it moves a threshold.", "threshold_shift_of_all_cells_V": {"mean": -0.118, "standard_error": 0.078, "cells": 128, "mean_from_the_stack_with_no_layer": 0.147}, "r2SCAN": {"vacuum_step_hafnia_less_silica_eV": -1.628, "slab_gap_eV": 2.26, "highest_filled_state_shares": {"Si": 0.0, "O": 0.92, "Hf": 0.03, "Yb": 0.05, "Mo": 0.01}, "lowest_empty_state_shares": {"Si": 0.0, "O": 0.23, "Hf": 0.04, "Yb": 0.04, "Mo": 0.68}, "threshold_shift_V": 0.027, "largest_force_left_eV_per_angstrom": 0.201, "dopants": {"Mo": {"effective_coordination_number": 4.01, "oxygen_bond_angstrom": 1.78, "share_of_its_oxygens_on_Si": 0.29, "share_of_its_oxygens_on_Hf": 0.18}, "Yb": {"effective_coordination_number": 5.78, "oxygen_bond_angstrom": 2.207, "share_of_its_oxygens_on_Si": 0.28, "share_of_its_oxygens_on_Hf": 0.56}}, "Si_O_Si_bridges": 42, "oxygens_on_one_Si": 12, "O_O_bonds": 0}, "structure_from_the_learned_potentials": {"cell_angstrom": [10.5, 10.5, 30.0], "elements": "Si Si Si Si O Si O O O O O O O O Si O Si O O O O Si Si O Si O Si Si O Si O Si O O Si O O Si Si O Si O O O Si O Si O O O O O O O O Si O O O Si O O O O O O Si O O O Si O O O O Hf Hf Hf O O Hf O Hf O Hf O O Hf O O Hf Hf O O Hf Hf O O Hf Hf O O O O Hf O O Hf O Hf O O Hf O O O O O O O Hf O O O O Hf Hf O O O O O Hf Hf O O O O O O O O Hf Hf Yb O Mo Yb O Yb O Yb Mo O O O O O O O O O O O O Mo O O Mo O", "tags": "10110101010010101001100110010000001010010001110011011111001011010101111012222222211112211112212111111122111221212121221211121121221112221212222211111111111111111111111111", "positions_angstrom": [[3.873, 0.364, 14.699], [0.029, 0.477, 6.296], [5.128, 1.832, 11.513], [2.459, 2.276, 10.005], [0.359, 4.674, 5.657], [10.335, 3.608, 10.726], [9.82, 3.483, 7.679], [6.304, 0.645, 11.508], [0.684, 6.24, 7.866], [6.579, 1.943, 15.619], [0.181, 1.954, 5.644], [3.672, 9.9, 7.948], [9.777, 7.382, 10.203], [10.15, 7.222, 5.668], [4.658, 3.903, 9.569], [7.643, 7.976, 5.746], [10.273, 6.146, 9.239], [6.54, 6.491, 7.544], [8.519, 3.264, 5.376], [5.918, 10.234, 9.214], [0.22, 0.585, 12.439], [5.299, 6.483, 8.556], [2.772, 0.63, 7.347], [0.337, 2.397, 17.418], [7.017, 10.135, 10.407], [7.267, 3.893, 7.598], [9.726, 9.904, 8.817], [9.488, 2.486, 16.509], [4.418, 3.445, 8.047], [9.18, 8.419, 6.172], [9.658, 9.838, 5.496], [4.358, 3.107, 6.477], [4.987, 6.878, 5.465], [2.139, 1.494, 8.575], [8.724, 7.839, 11.386], [1.559, 10.446, 6.504], [1.972, 3.74, 14.029], [0.732, 6.16, 6.236], [6.57, 6.749, 5.955], [5.055, 7.898, 9.201], [3.713, 6.039, 6.128], [9.44, 8.628, 7.791], [3.912, 6.239, 7.732], [6.828, 4.532, 14.192], [4.524, 9.403, 9.28], [4.684, 8.549, 17.476], [8.556, 4.02, 8.553], [9.779, 0.637, 7.74], [3.475, 0.234, 13.148], [9.682, 8.86, 12.188], [2.232, 6.563, 5.735], [3.614, 1.478, 10.864], [5.399, 5.333, 9.665], [7.325, 8.619, 11.012], [8.886, 3.299, 9.998], [0.424, 9.777, 11.556], [7.074, 5.351, 5.305], [8.817, 5.601, 8.876], [0.957, 2.463, 10.58], [9.993, 3.36, 6.068], [0.458, 5.015, 10.183], [5.638, 2.938, 10.419], [3.708, 4.437, 5.78], [0.432, 9.808, 9.898], [3.584, 1.677, 6.388], [0.355, 5.91, 14.231], [7.146, 3.866, 5.974], [3.105, 3.789, 10.049], [3.907, 9.42, 10.781], [8.464, 10.425, 9.742], [3.33, 9.279, 12.31], [5.812, 2.971, 5.743], [0.723, 2.602, 20.184], [0.767, 6.626, 24.642], [7.771, 6.626, 24.635], [4.27, 0.007, 23.164], [6.019, 2.672, 24.265], [7.77, 0.009, 23.166], [6.02, 4.142, 22.872], [9.522, 6.671, 22.679], [9.519, 2.671, 24.272], [5.911, 2.998, 18.821], [4.315, 9.52, 19.049], [6.067, 5.532, 18.859], [0.932, 9.423, 19.381], [6.021, 6.67, 22.679], [9.52, 4.142, 22.881], [2.182, 1.364, 16.771], [1.024, 8.496, 17.585], [4.294, 5.87, 21.039], [4.348, 4.215, 18.342], [7.77, 5.257, 23.162], [7.766, 3.819, 24.692], [0.855, 5.371, 21.041], [0.77, 5.259, 23.168], [7.632, 4.123, 18.985], [2.716, 5.451, 18.909], [7.696, 5.326, 21.05], [5.328, 3.227, 14.867], [2.537, 1.652, 20.545], [5.673, 8.506, 20.096], [3.777, 1.86, 15.383], [2.516, 1.423, 22.682], [2.519, 9.395, 22.881], [9.546, 1.39, 20.576], [0.865, 0.176, 21.062], [2.606, 6.985, 15.74], [0.768, 0.009, 23.168], [6.022, 1.419, 22.682], [6.147, 6.663, 20.526], [2.516, 6.673, 22.684], [4.056, 2.89, 20.432], [4.27, 5.258, 23.163], [7.388, 9.661, 16.955], [4.271, 6.624, 24.638], [3.024, 10.026, 15.799], [9.519, 9.394, 22.876], [4.27, 3.817, 24.69], [5.86, 0.398, 18.97], [6.02, 9.391, 22.875], [5.854, 1.713, 20.445], [7.754, 0.222, 21.038], [4.192, 0.357, 20.988], [0.769, 1.377, 24.643], [5.364, 6.0, 12.411], [9.503, 6.382, 20.57], [2.52, 2.671, 24.268], [2.434, 0.376, 18.74], [7.768, 9.068, 24.692], [0.766, 9.069, 24.693], [9.629, 10.442, 19.131], [4.755, 4.342, 16.417], [2.442, 6.596, 20.543], [2.518, 7.922, 24.269], [4.27, 9.066, 24.692], [0.77, 3.819, 24.695], [8.07, 7.607, 19.92], [7.77, 1.376, 24.641], [8.222, 6.6, 12.338], [4.269, 1.375, 24.637], [2.52, 4.144, 22.879], [9.519, 1.422, 22.685], [6.02, 7.92, 24.265], [9.519, 7.92, 24.265], [0.928, 4.183, 18.601], [2.775, 2.98, 17.926], [0.355, 4.225, 13.94], [10.208, 10.369, 14.334], [2.789, 8.468, 19.907], [7.562, 9.532, 19.239], [7.976, 10.006, 14.192], [4.409, 8.1, 15.433], [6.718, 6.128, 13.382], [1.0, 1.135, 15.304], [0.021, 8.357, 15.115], [7.954, 2.634, 20.308], [10.043, 3.829, 12.321], [3.968, 8.265, 13.343], [8.966, 1.05, 15.917], [9.783, 3.458, 15.211], [0.437, 7.752, 20.279], [0.363, 5.82, 16.955], [6.323, 7.246, 14.681], [9.477, 5.027, 19.117], [5.082, 2.494, 12.991], [0.955, 7.309, 16.212], [1.752, 9.0, 12.051], [5.396, 10.224, 14.985], [7.175, 0.19, 15.564], [8.368, 3.231, 17.385]]}, "structure_after_r2SCAN": {"cell_angstrom": [10.5, 10.5, 30.0], "elements": "Si Si Si Si O Si O O O O O O O O Si O Si O O O O Si Si O Si O Si Si O Si O Si O O Si O O Si Si O Si O O O Si O Si O O O O O O O O Si O O O Si O O O O O O Si O O O Si O O O O Hf Hf Hf O O Hf O Hf O Hf O O Hf O O Hf Hf O O Hf Hf O O Hf Hf O O O O Hf O O Hf O Hf O O Hf O O O O O O O Hf O O O O Hf Hf O O O O O Hf Hf O O O O O O O O Hf Hf Yb O Mo Yb O Yb O Yb Mo O O O O O O O O O O O O Mo O O Mo O", "tags": "10110101010010101001100110010000001010010001110011011111001011010101111012222222211112211112212111111122111221212121221211121121221112221212222211111111111111111111111111", "positions_angstrom": [[3.914, 0.084, 14.593], [0.029, 0.477, 6.296], [5.132, 1.773, 11.474], [2.47, 2.254, 10.003], [0.359, 4.674, 5.657], [10.322, 3.54, 10.672], [9.82, 3.483, 7.679], [6.309, 0.592, 11.485], [0.684, 6.24, 7.866], [6.632, 1.594, 15.476], [0.181, 1.954, 5.644], [3.672, 9.9, 7.948], [9.806, 7.352, 10.193], [10.15, 7.222, 5.668], [4.668, 3.889, 9.572], [7.643, 7.976, 5.746], [10.286, 6.12, 9.235], [6.54, 6.491, 7.544], [8.519, 3.264, 5.376], [5.956, 10.212, 9.189], [0.286, 0.46, 12.398], [5.299, 6.483, 8.556], [2.772, 0.63, 7.347], [0.417, 2.05, 17.252], [7.039, 10.093, 10.399], [7.267, 3.893, 7.598], [9.726, 9.904, 8.817], [9.554, 2.064, 16.358], [4.418, 3.445, 8.047], [9.18, 8.419, 6.172], [9.658, 9.838, 5.496], [4.358, 3.107, 6.477], [4.987, 6.878, 5.465], [2.139, 1.494, 8.575], [8.73, 7.758, 11.372], [1.559, 10.446, 6.504], [1.984, 3.455, 13.914], [0.732, 6.16, 6.236], [6.57, 6.749, 5.955], [5.094, 7.898, 9.19], [3.713, 6.039, 6.128], [9.44, 8.628, 7.791], [3.912, 6.239, 7.732], [6.898, 4.269, 14.188], [4.551, 9.396, 9.233], [4.73, 8.046, 17.284], [8.556, 4.02, 8.553], [9.779, 0.637, 7.74], [3.476, 0.036, 13.056], [9.72, 8.762, 12.168], [2.232, 6.563, 5.735], [3.627, 1.434, 10.826], [5.404, 5.32, 9.652], [7.356, 8.574, 10.986], [8.862, 3.256, 9.97], [0.469, 9.669, 11.496], [7.074, 5.351, 5.305], [8.817, 5.601, 8.876], [0.966, 2.421, 10.572], [9.993, 3.36, 6.068], [0.442, 4.96, 10.166], [5.646, 2.912, 10.415], [3.708, 4.437, 5.78], [0.458, 9.755, 9.853], [3.584, 1.677, 6.388], [0.312, 5.608, 14.198], [7.146, 3.866, 5.974], [3.116, 3.768, 10.06], [3.868, 9.4, 10.686], [8.493, 10.418, 9.768], [3.338, 9.113, 12.194], [5.812, 2.971, 5.743], [0.772, 2.127, 20.0], [0.839, 6.142, 24.347], [7.842, 6.141, 24.34], [4.342, -0.477, 22.87], [6.091, 2.187, 23.97], [7.841, -0.475, 22.871], [6.091, 3.658, 22.578], [9.594, 6.186, 22.385], [9.59, 2.187, 23.977], [5.98, 2.549, 18.67], [4.383, 9.072, 18.827], [6.147, 5.07, 18.637], [1.01, 8.956, 19.129], [6.092, 6.185, 22.384], [9.592, 3.658, 22.586], [2.248, 0.981, 16.653], [1.137, 8.076, 17.345], [4.364, 5.375, 20.73], [4.402, 3.796, 18.335], [7.842, 4.772, 22.867], [7.837, 3.335, 24.398], [0.922, 4.9, 20.742], [0.842, 4.774, 22.873], [7.69, 3.659, 18.81], [2.754, 5.041, 18.671], [7.762, 4.866, 20.784], [5.395, 2.949, 14.842], [2.631, 1.231, 20.234], [5.753, 8.054, 19.84], [3.842, 1.55, 15.332], [2.588, 0.938, 22.388], [2.59, 8.911, 22.586], [9.633, 0.905, 20.31], [0.939, -0.299, 20.792], [2.578, 6.648, 15.386], [0.839, -0.475, 22.873], [6.093, 0.935, 22.387], [6.22, 6.22, 20.264], [2.588, 6.189, 22.389], [4.187, 2.431, 20.329], [4.341, 4.773, 22.869], [7.433, 9.223, 16.702], [4.343, 6.14, 24.343], [3.102, 9.69, 15.68], [9.59, 8.909, 22.581], [4.342, 3.332, 24.396], [5.932, -0.064, 18.706], [6.092, 8.907, 22.58], [5.958, 1.214, 20.214], [7.818, -0.263, 20.758], [4.258, -0.113, 20.707], [0.841, 0.892, 24.348], [5.398, 5.667, 12.374], [9.563, 5.939, 20.298], [2.591, 2.187, 23.973], [2.504, -0.115, 18.506], [7.84, 8.583, 24.398], [0.838, 8.585, 24.398], [9.706, 9.962, 18.87], [4.714, 3.942, 16.403], [2.5, 6.166, 20.286], [2.59, 7.437, 23.974], [4.342, 8.582, 24.397], [0.841, 3.335, 24.4], [8.126, 7.136, 19.649], [7.841, 0.892, 24.347], [8.222, 6.481, 12.265], [4.34, 0.89, 24.342], [2.591, 3.659, 22.584], [9.591, 0.938, 22.391], [6.092, 7.435, 23.97], [9.59, 7.436, 23.971], [0.983, 3.78, 18.497], [2.84, 2.45, 18.046], [0.358, 3.92, 13.857], [10.211, 10.012, 14.217], [2.862, 8.025, 19.69], [7.633, 9.06, 18.942], [7.98, 9.735, 13.945], [4.372, 7.781, 15.236], [6.769, 5.849, 13.322], [1.053, 0.716, 15.216], [-0.117, 7.984, 15.017], [8.052, 2.154, 20.094], [9.981, 3.7, 12.26], [4.029, 8.043, 13.13], [9.02, 0.636, 15.788], [9.808, 3.044, 15.058], [0.52, 7.269, 19.992], [0.453, 5.411, 16.82], [6.346, 6.989, 14.586], [9.519, 4.571, 18.888], [5.058, 2.374, 12.968], [0.938, 6.893, 15.976], [1.756, 8.813, 11.97], [5.421, 9.903, 14.802], [7.193, -0.17, 15.366], [8.404, 2.774, 17.217]]}, "run_times": ["melt and quench of 2 cells with the learned potential PET-MAD, 64 runs (170 atoms): 2,215 to 4,688 s each on 4 vCPUs (AMD EPYC, Intel Xeon).", "r²SCAN relaxation in VASP, 128 runs (170 atoms): 1,305 to 7,396 s each on 16 vCPUs (AMD EPYC, Intel Xeon).", "HSE06 single point in VASP, 4 runs (170 atoms): 1,923 to 3,424 s each on 16 vCPUs (AMD EPYC, Intel Xeon)."]}